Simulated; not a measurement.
{"formula": "VSi2", "space_group": "P6_422", "property": "sound speeds, the Debye temperature, and rough estimates of the thermal conductivity", "method": {"name": "Christoffel's equation for sound, starting from the crystal as relaxed in revPBE+D3", "program": "dft", "run_in": "revPBE+D3", "by_quantity": ["Debye temperature, longitudinal speed of sound, transverse speed of sound: revPBE+D3, from the elastic constants"], "in_general": "The elastic constants, from strained cells in the ground state's own method, give the speeds and the Debye temperature. Cahill's model gives the conductivity of a glass, and Slack's formula a rough one for the crystal, with no scattering calculated and the anharmonicity guessed from Poisson's ratio. In our test on 51 measured crystals, with r²SCAN's elastic constants, Slack's was typically off by a factor of 2.6, either way. The ground state's own program gives the stresses. Our own scripts fit the elastic constants to them, and apply the published formulas."}, "structure": {"cell": {"a": 4.455, "c": 6.247}, "sites": [["V", "3c", 0.5, 0, 0], ["Si", "6i", 0.1632, 0.3264, 0]], "relaxed_in": "revPBE+D3", "starting_structure": "a measured one from the Crystallography Open Database"}, "values": {"longitudinal_sound_speed_of_a_polycrystal_in_km/s": 9.36, "shear_sound_speed_of_a_polycrystal_in_km/s": 5.91, "Debye_mean_of_the_sound_speeds_in_km/s": 6.49, "highest_sound_speed_in_any_direction_in_km/s": 10.14, "lowest_sound_speed_in_any_direction_in_km/s": 5.45, "acoustic_impedance_of_a_polycrystal_in_MRayl": 46.5, "Debye_temperature_from_the_elastic_constants_in_K": 846, "least_lattice_thermal_conductivity_at_300_K_by_Cahill's_model_in_W/(m_K)": 1.54, "lattice_thermal_conductivity_at_300_K_by_Slack's_formula_in_W/(m_K)": null}, "notes_on_the_results": {"notes": ["Sound, from the elastic constants by the DFT code's revPBE+D3: in a polycrystal 9.36 km/s lengthwise and 5.91 in shear, from a bulk modulus of 204 GPa, a shear modulus of 173 GPa and a density of 4.97 g/cm³. Its acoustic impedance is 46.5 MRayl.", "The three waves' speeds in km/s are 9.42, 6.19 and 5.45 along a; 10.14, 5.45 and 5.45 along c. Over all directions they range from 5.45 to 10.14.", "Debye temperature: 846 K, from a mean speed of 6.49 km/s, which is over the single crystal's directions and weights the slowest waves most.", "Cahill's model gives 1.54 W/(m K) at 300 K for the conductivity that its lattice would have as a glass, which is roughly the least that it could have.", "In revPBE+D3 it is a metal, whose electrons carry and scatter heat, so Slack's estimate is left out."]}, "run_times": {"this_calculation": ["revPBE+D3 relaxation in a fixed cell for the elastic constants, 4 runs (9 atoms, 2,475 k-points): from 10 s (3 steps) to 44 s (5 steps) on 16 vCPUs (AMD EPYC), summing to 1.7 min."]}}